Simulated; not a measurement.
{"formula": "MgVO3", "space_group": "Cmcm", "property": "pair of antisites", "of": {"defect": "Mg and V on each other's sites", "charge": 0}, "method": {"name": "r²SCAN+U (U = 1 eV on V) supercell, relaxed in a fixed cell", "program": "dft", "known_error": "It wasn't checked against measurement; in seven tests a larger cell changed it by up to 0.34 eV, and may change it by more where the two atoms aren't neighbours or leave their sites."}, "notes": ["Two nearby atoms of unlike elements, from among Mg and V, were exchanged in an antiferromagnetic supercell of 80 atoms that repeats every 10.5 Å, and all atoms were relaxed in the fixed cell.", "Only the neutral defect was calculated, though in a crystal with a gap a charged one may cost less.", "The remaining notes are on the crystal's structure and ground state.", "r²SCAN+U can choose the wrong magnetic order, or give one to a crystal that really has none.", "A U can give moments to a compound with one d electron that really has none, as it does the metal SrVO₃, and VO₂, whose ions really pair."], "caution": "Some of these results are doubtful; see the notes after them.", "values": {"energy_to_exchange_two_nearby_atoms_eV": 3.73}, "structure": {"cell": {"a": 5.258, "b": 10.104, "c": 5.229}, "sites": [["Mg", "4c", 0, 0.0743, 0.25], ["V", "4c", 0, 0.4294, 0.25], ["O", "4c", 0, 0.2663, 0.25], ["O", "8e", 0.2623, 0, 0]], "relaxed_in": "r²SCAN+U (U = 1 eV on V)", "starting_structure": "a measured one from the Crystallography Open Database"}, "ground_state": {"method": "r²SCAN+U", "program": "dft", "energy_above_hull_meV_per_atom": 0, "magnetic_order": "antiferromagnetic", "kind_of_order_is_decided_in_this_method": false}, "notes_on_the_results": {"notes": ["The pair is Mg–V (3.01 Å), whose exchange takes 3.73 eV.", "The mean distance to the atoms that were nearest to each site goes from 2.02 to 1.89 Å with V on Mg's site (5 O, which end at 1.75 to 1.99 Å) and from 1.65 to 1.81 Å with Mg on V's site (1 O).", "The exchanged atoms' moments: V +0.8 μB, against −0.7 on its own site. Each is counted in a sphere whose size follows the atom's shortest bond, so part of a change can come from that. It has a net moment of 2.00 μB. The crystal's gap in r²SCAN+U is 2.53 eV, and the swap leaves 4.0 electrons in it, about 0.7 eV above the valence band, and 4.0 empty states in it, about 1.2 eV above the valence band, and 2.0 empty states in it, about 1.7 eV above the valence band. Further empty levels lie down to about 0.2 eV under the conduction band, and further filled levels lie up to about 0.2 eV above the valence band.", "With a U, electrons can settle in several states. Those beside the swap weren't fully searched, and no start moved an electron between atoms, so a lower state may have been missed.", "A learned potential (PET-OMat) finds the crystal itself ready to distort, which may be its own error, so DFT started from the undistorted crystal. Other minima weren't looked for, and one may be lower.", "The remaining notes are on the crystal's structure and ground state.", "The crystal's relaxation began in space group Cmc2_1 with 10 atoms in the primitive cell, and ended within 0.03 Å of the higher symmetry of space group Cmcm.", "The magnetic order is undecided, since the lowest states are too close to rank with confidence.", "The gap depends on the order: in r²SCAN+U and on the same k-points, another state, with a net moment of 1.0 μB per formula unit, has a gap that is 0.14 eV narrower."]}, "run_times": {"this_property": ["The learned potential PET-OMat, relaxations of a supercell with an antisite pair (80 atoms, 1 defect position): 58 s on 16 vCPUs (Intel Xeon).", "r²SCAN+U relaxation in a fixed cell, 3 runs (80 atoms, 5 k-points, spin-polarised): from 56 s (5 steps) to 4.0 min (15 steps) on 16 vCPUs (AMD EPYC), summing to 6.0 min.", "r²SCAN+U single point, 5 runs (spin-polarised): from 11 s (20 atoms, 80 k-points) to 4.0 min (80 atoms, 20 k-points) on 16 vCPUs, summing to 7.6 min.", "r²SCAN+U single point (20 atoms, 20 k-points, spin-polarised): 14 s on 4 vCPUs (AMD EPYC).", "Together these used 3.9 vCPU-hours.", "Its runs, timed or not, include those on the perfect crystal."]}}